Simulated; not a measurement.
{"formula": "AuIn5Se8", "space_group": "F-43m", "property": "lattice thermal conductivity", "of": {"temperature_K": 300}, "method": {"name": "the phonons' Boltzmann equation with three-phonon, four-phonon and isotope scattering but none by electrons, and wave-like tunnelling between branches, on forces from r²SCAN+rVV10", "program": "The DFT code, phono3py 4.13 and FourPhonon 1.3, with our own scripts for the force constants", "known_error": "In our tests near 300 K, some in PBEsol, crystals that were too anharmonic for this method or had imaginary modes came out at 0.3 to 4 times the measured value."}, "notes": ["The crystal is taken as perfectly ordered, and any mixing of its elements on one kind of site, as in a solid solution, would usually lower the conductivity, and greatly if their masses differ widely.", "An element's sites are numbered in the order in which the structure lists them.", "The supercells' electrons are smeared by 0.2 eV, which weakens any anomaly that comes from the Fermi surface.", "Wavevectors q are in the reciprocal axes of the conventional cell.", "The values leave out spin–orbit coupling."], "caution": "Some of these results are doubtful; see the notes after them.", "structure": {"cell": {"a": 11.337}, "sites": [["Au", "4a", 0, 0, 0], ["In", "4c", 0.25, 0.25, 0.25], ["In", "16e", 0.6309, 0.6309, 0.6309], ["Se", "16e", 0.3841, 0.3841, 0.3841], ["Se", "16e", 0.8693, 0.8693, 0.8693]], "relaxed_in": "r²SCAN+rVV10", "starting_structure": "a calculated one from the Alexandria database"}, "values": {"conductivity_W_per_m_K": null}, "ground_state": {"method": "r²SCAN+rVV10", "program": "dft", "energy_above_hull_meV_per_atom": 20, "magnetic_order": "none"}, "notes_on_the_results": {"notes": ["The conductivity isn't settled, since at 300 K the calculated widths of its phonons are on average 8.4% of their frequencies, and we trust this perturbation theory only up to 8%. The fitted force constants give no imaginary phonon.", "The solution itself came to 0.56 W/(m K), as a mean over directions. That and the figures below may be far off, and count as no values. In our tests, crystals that were too anharmonic mostly came out at 0.4 to 0.9 times their measured conductivities, but CuI at 4 times. The force constants were fitted to the forces in 56 randomly displaced supercells, without the long-range forces of Born charges, which need a gap.", "In r²SCAN+rVV10 the crystal has no gap, or one of under 0.1 eV. Heat that electrons carry, which is most of a good metal's, is left out, and so is their scattering of phonons. In our test, InAs, InSb and black phosphorus, whose calculated gaps are under 0.1 eV, came within 13% of their measured conductivities. Cu, TiC and θ-TaN came within 15% of the lattice's part in published calculations that have that scattering, but W was 4 times as high. Al was about 2 to 3.5 times as high as published even without it. TiN, HfN, TaC and NbC, which were checked for their high values, were 4 to 9 times as high as published lattice parts.", "The heat capacity is 1.54 MJ/(m³ K). In displacements as large as classical thermal motion's, the cubic forces are 22% of the harmonic ones. The strongest bonds set that figure, which says little of a loosely held atom. Over all the modes, most of which carry little heat, the phonons' widths are on average 8.4% of their frequencies. Four-phonon collisions make 24% of the scattering of those that carry the heat.", "Half of the heat is carried by phonons below 59 cm⁻¹, and nine tenths below 118, in a spectrum that reaches 233. Half is carried by free paths of over 3.1 nm, in modes that hold 1.3% of the heat capacity. Half is carried by phonons that are faster than 1.3 km/s, and half by those that live longer than 1.9 ps. These medians follow whichever modes still carry the heat, so more scattering can raise them.", "By frequency, in steps of 20 cm⁻¹ from zero, the shares of the heat are 25, 16, 11, 18, 13, 8, 3 and 2%, with 5% above 160. By branch, counted from the lowest at each wavevector, the first 6 carry 14, 12, 10, 2, 2 and 2%, and the other 36 together 57%.", "These are the 8 modes with the largest shares of the heat on this mesh of 729 wavevectors, each with its number of equivalent wavevectors, its frequency, speed and lifetime, and their joint share: branch 2 at q = (1/9, 1/9, 1/9), ×8, 8 cm⁻¹, 1.3 km/s, 60 ps, 7.4%; branch 1 at q = (1/9, 1/9, 1/9), ×8, 8 cm⁻¹, 1.3 km/s, 60 ps, 7.4%; branch 3 at q = (1/9, 1/9, 1/9), ×8, 22 cm⁻¹, 3.6 km/s, 5.2 ps, 4.8%; branch 11 at q = (5/9, 1/3, 1/9), ×48, 73 cm⁻¹, 2.7 km/s, 1.8 ps, 3.4%; branch 11 at q = (4/9, 2/9, 2/9), ×24, 65 cm⁻¹, 3.3 km/s, 2.3 ps, 3.2%; branch 3 at q = (2/9, 0, 0), ×6, 22 cm⁻¹, 3.1 km/s, 6.3 ps, 3.0%; branch 2 at q = (2/9, 0, 0), ×6, 13 cm⁻¹, 1.7 km/s, 15 ps, 2.2%; branch 1 at q = (2/9, 0, 0), ×6, 13 cm⁻¹, 1.7 km/s, 15 ps, 2.2%. The modes nearest Γ also stand for the longer waves that the mesh misses, so their shares, and those of the lowest frequencies, depend on the mesh. The four-phonon rates are sampled at random, so the lifetime and share of a mode that is scattered mostly that way can be far off.", "It would be 25% higher without four-phonon scattering, the same with one isotope of each element, and the same by relaxation times, which treat every collision as resisting the flow. Tunnelling between modes gives 42% of it, or 0.24 W/(m K), which is left out of the shares of the heat above. Our own correction for the longest sound waves, which phono3py's mesh samples poorly, gives 7% of the conductivity. In grains of 100 nm, whose walls scatter every phonon, it is 0.51 W/(m K), or 91% as much. That includes 0.23 W/(m K) of tunnelling, which was calculated again with the walls' scattering added to the modes' widths. Of the heat in those grains, tunnelling aside, half is carried below 64 cm⁻¹ and nine tenths below 122, and the lowest three branches carry 29%. Tunnelling isn't calculated again for the mean values without four-phonon scattering and with one isotope of each element, but is held at 0.24 W/(m K).", "By the fitted force constants, the lowest optical mode at Γ is 34 cm⁻¹, with 67% of its kinetic energy on In (67% on In2) and 33% on Se (26% on Se2); and the lowest mode of the waves that double the cell, at L, is 18 cm⁻¹, moving the atoms mostly across the wavevector, with 47% of its kinetic energy on Au, 28% on In (28% on In2) and 24% on Se (17% on Se2). Under 40 cm⁻¹ the fit can be off by tens of cm⁻¹, and can hide a weak instability. A mode can be low because its atoms are heavy, so these shares needn't show which atom is held most loosely.", "At 300 K its phonons are strongly damped. Heat then also shifts their frequencies, which is left out, and can change the value by a third or more.", "A separate calculation of its harmonic spectrum, by frozen waves, found no imaginary mode at its own wavevectors.", "The remaining notes are on the crystal's structure and ground state.", "The ground state's bands, in r²SCAN+rVV10, touch or overlap only slightly, and that functional can close a real gap.", "Spin–orbit coupling takes the ground state's density of states at the Fermi level from 0.04 to 0.01 per eV per atom."]}, "run_times": {"this_property": ["Drawing of randomly displaced supercells: 1 s on 4 vCPUs (AMD EPYC).", "r²SCAN+rVV10 single point, 60 runs: from 15 s (42 atoms, 18 k-points) to 3.2 min (70 atoms, 3×3×3 k-mesh) on 16 vCPUs, summing to 58 min.", "phono3py and FourPhonon, phonon Boltzmann transport with three-phonon scattering and randomly sampled four-phonon processes, after a fit of force constants to given forces (14 atoms, 729 three-phonon q-points): 78 s on 16 vCPUs (Intel Xeon).", "Together these used 16 vCPU-hours."]}}